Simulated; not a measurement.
{"formula": "SrPdSi3", "space_group": "I4mm", "property": "phonon-limited electrical resistivity", "method": {"name": "Harmonic phonons and their coupling to the electrons by linear response in r²SCAN, without spin–orbit coupling, and then the Boltzmann equation, whose result our own script scales to the converged plasma energy", "program": "dft", "known_error": "In our tests it gave 0.35 to 1.6 times the measured resistivities of 37 compounds, and typically 0.85 times."}, "notes": ["The mesh of phonons stands for a supercell 12 Å wide. The electrons' smearing of 0.4 eV, with which the phonons were calculated, can hide a weak charge-density wave. For the sums over the Fermi surface, the phonons and their coupling were interpolated onto a much denser mesh.", "The resistivity that is given without an axis is the inverse of the conductivity's mean over directions, the mean free path is a mean too, and the plasma energy a root mean square.", "In our tests on 20 superconductors, λ in r²SCAN was typically 1.5 times the value inferred from experiment."], "caution": "Some of these results are doubtful; see the notes after them.", "values": {"resistivity_300K_microohm_cm": 22, "resistivity_by_axis_300K_microohm_cm": {"a": 18, "c": 37}, "resistivity_rise_300K_percent_per_K": 0.38, "resistivity_77K_microohm_cm": 2.8, "resistivity_of_8nm_wire_along_best_of_three_axes_300K_microohm_cm": 32, "current_weighted_mean_free_path_300K_nm": 7.2, "drude_lifetime_300K_fs": 8.0, "electronic_thermal_conductivity_by_wiedemann_franz_300K_W_per_m_K": 33, "plasma_energy_eV": 5.3, "plasma_energy_by_axis_eV": {"a": 5.8, "c": 4.0}, "root_mean_square_fermi_speed_1e6_m_per_s": 0.79, "states_of_both_spins_at_fermi_level_per_eV_per_atom": 0.31, "electron_phonon_coupling_lambda": 0.56, "transport_electron_phonon_coupling": 0.55, "phonon_energy_below_which_half_of_the_transport_coupling_lies_meV": 19, "phonon_energy_below_which_half_of_the_resistivity_at_77K_lies_meV": 15}, "structure": {"cell": {"a": 4.303, "c": 10.038}, "sites": [["Sr", "2a", 0, 0, 0], ["Pd", "2a", 0, 0, 0.3585], ["Si", "2a", 0, 0, 0.607], ["Si", "4b", 0, 0.5, 0.244]], "relaxed_in": "r²SCAN", "starting_structure": "a calculated one from the Materials Cloud three-dimensional crystals database, as copied in the data set Massive Atomic Diversity"}, "ground_state": {"method": "r²SCAN", "program": "dft", "energy_above_hull_meV_per_atom": 8, "magnetic_order": "none"}, "notes_on_the_results": {"notes": ["In μΩ cm, the resistivity is 1207 times the transport coupling, λ_tr, over the square of the plasma energy in eV, times 0.93 for how fully 300 K excites the phonons, and times 0.99 for the rest: the current favours the states that scatter least, and the bands change within kT of the Fermi level. The rise with temperature and the value at 77 K are by Ziman's formula, which at 77 K lay 10 to 80% above the full Boltzmann equation in our tests.", "The wire is a square one along a, the best of three directions at right angles, whose walls scatter every electron diffusely. Wires in other directions may differ: in our two tests on cubic metals, they gave up to 7% more in NiAl, and about twice as much in ReO₃.", "The mean free path isn't scaled to the converged plasma energy, and its convergence with the mesh for the Fermi surface wasn't checked. With an eighth of the points on the mesh for the Fermi surface, the resistivity comes out within 1%, and the wire's differs by under 1%. The full mesh's density of states is within 3% of the converged one. The phonons' own mesh wasn't refined. At q = (0.5, 0, 0.5) in the reciprocal axes of the cell that is given, where a distortion would double the primitive cell, the phonons are merely interpolated, so an instability there could be missed."]}, "run_times": {"this_property": ["r²SCAN single point, 2 runs (5 atoms): 6 s (128 k-points) and 13 s (972 k-points) on 4 vCPUs (AMD EPYC).", "r²SCAN relaxation (5 atoms, 400 k-points, 4 steps): 12 s on 4 vCPUs (AMD EPYC).", "r²SCAN DFPT electron–phonon coupling with its ground state, Boltzmann resistivity and Eliashberg equations (5 atoms, 432 k-points, 16-point q-mesh, 8,192-point fine k- and q-mesh): 31 min on 16 vCPUs (AMD EPYC).", "Together these used 8.3 vCPU-hours."]}}